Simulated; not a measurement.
{"formula": "Ba2Ni3O8", "space_group": "C2/m", "property": "surface energy and band edges", "of": {"face": "(1 1 0)", "terminations": ["O, with Ba at 0.13 Å beneath it as cut", "O, with O at 0.94 Å beneath it as cut"]}, "method": {"name": "r²SCAN+U (U = 2.4 eV on Ni) on a slab", "program": "dft"}, "notes": ["The cut breaks 9.2 Ba–O (2.47 to 2.48 Å) and 6.1 Ni–O (1.86 Å) bonds per nm², for the two new faces together.", "The slab's two sides differ, so its energy and stress are their means, and any pair of numbers is in the order of the terminations.", "With a U, the d or f electrons at a face may have several states, and no other was sought.", "The slab is bare and stoichiometric. A learned potential (PET-OMat) chose its cut.", "The remaining notes are on the crystal's structure and ground state.", "In a compound of low-spin Fe, Co or Ni without moments, the gap in r²SCAN+U can be too wide as well as too narrow."], "caution": "Some of these results are doubtful; see the notes after them.", "values": {"mean_surface_energy_J_per_m2": null, "ionisation_energy_eV": null, "electron_affinity_eV": null}, "structure": {"cell": {"a": 12.28, "b": 5.832, "c": 5.016, "beta": 108.85}, "sites": [["Ba", "4i", 0.2802, 0, 0.8191], ["Ni", "2a", 0, 0, 0], ["Ni", "4h", 0, 0.2501, 0.5], ["O", "4i", 0.0833, 0, 0.3925], ["O", "4i", 0.4099, 0, 0.5285], ["O", "8j", 0.0841, 0.2208, 0.8802]], "relaxed_in": "r²SCAN+U (U = 2.4 eV on Ni)", "starting_structure": "a guess, made by putting other elements into a known structure and scaling its cell", "slab": {"atoms": 52, "thickness_A": 20.8, "surface_cell": {"a": 5.02, "b": 6.8, "gamma": 107.0}}}, "ground_state": {"method": "r²SCAN+U", "program": "dft", "energy_above_hull_meV_per_atom": 184, "magnetic_order": "none"}, "notes_on_the_results": {"notes": ["As cut, the slab has an electric field inside, from a polar cut or from charge that passes between its sides, and it wasn't relaxed. Another termination of this face needn't have one. Such a field tilts a slab's levels, and makes its energy depend on its thickness. So its figures are unreliable, and none is given as a value."], "on_the_method": {"known_error": "None applies, since it gives no value."}}, "run_times": {"this_property": ["The learned potential PET-OMat, first guess at the structure, which DFT may not use (13 atoms): 12 s on 4 vCPUs (AMD EPYC).", "The learned potential PET-OMat, screening and relaxations of candidate slabs, 3 runs (at most 128 atoms): from 2.1 min (1 face) to 8.9 min (16 faces) on 16 vCPUs (AMD EPYC), summing to 15 min.", "r²SCAN+U relaxation in a fixed cell, 6 runs (cell with vacuum): from 43 s (39 atoms, 20 k-points, 8 steps) to 2.8 min (52 atoms, 12 k-points, 25 steps) on 16 vCPUs (AMD EPYC), summing to 9.4 min.", "r²SCAN+U single point, 11 runs: from 16 s (39 atoms, 12 k-points, cell with vacuum) to 3.2 min (52 atoms, 88 k-points, cell with vacuum) on 16 vCPUs (AMD EPYC), summing to 12 min.", "r²SCAN+U single point, 2 runs (13 atoms): 23 s (220 k-points) and 28 s (210 k-points) on 4 vCPUs (AMD EPYC).", "r²SCAN+U single point with band energies, 2 runs (cell with vacuum): 66 s (52 atoms, 30 k-points, bands at 29 k-points) and 1.9 min (78 atoms, 20 k-points, bands at 20 k-points) on 16 vCPUs (AMD EPYC).", "r²SCAN+U single point with band energies, 2 runs (13 atoms, bands at 1 k-point): 14 s (135 k-points) and 15 s (100 k-points) on 4 vCPUs (AMD EPYC).", "HSE06 single point with band energies (13 atoms, 100 k-points, bands at 5 k-points): 31 s on 16 vCPUs (AMD EPYC).", "HSE06 single point, 2 runs (cell with vacuum): 1.9 min (39 atoms, 12 k-points) and 2.9 min (52 atoms, 9 k-points) on 16 vCPUs (AMD EPYC).", "Together these used 12 vCPU-hours.", "These runs were for 4 cuts of its faces together."]}}